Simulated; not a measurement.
{"film": "amorphous In–Ga–Zn oxide (In:Ga:Zn = 1:3:2)", "defect": "an oxygen vacancy", "method": "Plane-wave PAW DFT in VASP 6.6.1, with the potentials In_d, Ga_d_GW, Zn, O and H, at 450 eV, in a periodic amorphous cell of about 72 metal atoms, made self-consistent at the one k-point (¼, ¼, ¼). Each run begins with a rough one in PBEsol, which in a charged cell gives a BRMIX warning, as it starts from neutral atoms. Every run is a single point at a structure that r²SCAN relaxed in our DFT code, in a cell that a learned potential had quenched. A defect's structure is a minimum from a search about one site. It needn't be the lowest there, nor its charge the stable one. The cell has one defect for about 100 O, and a uniform background cancels any charge. Its O are matched to the perfect film's by the least movement, which also names any vacant site, and a distance from the defect is from the nearest of that site and its H. The O K edge is the absorption of X-rays by one O's 1s electron, in the dipole approximation, as the mean of three polarisations. The cell is made self-consistent, without spin, with a whole 1s electron or half of one taken from that O and from the cell, in the meta-GGA r²SCAN or LAK. With that density held, the empty levels are found at four special k-points. A line's energy is its level, plus the cost in total energy of the whole hole in the same functional, plus one constant for each method, which puts crystalline ZnO's highest peak at 537.6 eV, the median of seven published spectra, which span 1.1 eV. Lines are Gaussians, 1 eV wide at half height, and there are no vibrations or excitations of a second electron. Everything is for 528 to 548 eV. The edge is where the cross-section first reaches 0.25 Mb, the mean energy is weighted by it, and a peak is a maximum that stands out by 3% of the highest. An initial-state shift is the depth of r²SCAN's 1s level with no hole, less the mean in the perfect cell. For that, the levels of the half of the atoms that lie furthest from the defect are aligned with the perfect cell's. The O is the hydroxyl's, or at a vacancy the one within 4 Å whose level the vacancy changes most, up or down. It's compared with the O at the same site of the perfect film. A film's spectrum would be the mean over all its O. In, Ga and Zn count as bonded to O within 2.65, 2.35 and 2.5 Å, and to H within 2.45, 2.2 and 2.25, and H to O within 1.3.", "film's_making": "The film is modelled by 8 cubic, periodic and stoichiometric cells of 168 atoms, with no surface and no hydrogen of their own. A learned potential cooled each from a melt, at 10 K/ps from 1,900 to 700 K, at no pressure. r²SCAN relaxed the cells to zero pressure, though a cube keeps a shear stress of about 1 GPa, and aged them: it put a vacancy (neutral, and +2) or a proton at each O, or a hydride beside each metal atom, relaxed, undid that and relaxed again, and kept any form that was over 0.04 eV lower with no O–O or metal–metal bond. A wider search can still find lower ones. A sputtered or ALD film isn't made so, and its structure may differ.", "known_errors": "At three sites in r²SCAN with a whole hole, a 3×3×3 mesh in place of the four k-points changed the cross-section by 1% on average, and moved the edge and peaks by at most 0.1 eV, though a faint peak can come or go. No larger cell was tried, and no second code has repeated a spectrum.", "lab_check": "Six measured peaks of crystalline β-Ga₂O₃, In₂O₃ and Mg(OH)₂ were compared with our nearest ones. On the scale that we had fixed beforehand, from the highest peaks of ZnO and MgO, r²SCAN's with a whole hole were 1.0 eV off on average, or 30% of the peaks' spacing, which misses our bar of 15%. That matched different peaks of MgO, so after seeing the spectra we set the scale here on ZnO alone. On it the miss is 0.5 eV (15%) with a whole hole in either functional, which is no fresh test. Half a hole does as well on the oxides, but gives no separate first peak in the hydroxide. The heights weren't checked, and we found no measured spectrum of a film like these or of a defect.", "series": "O K edges: oxygen vacancies in amorphous In–Ga–Zn oxide (In:Ga:Zn = 1:3:2)", "cell": {"name": "cell 3, site 119", "atoms_with_no_defect": "In12 Ga36 Zn24 O96", "side_Å": 12.78, "film's_density_g/cm³": 5.48}, "charge": "0", "metals_about_the_vacant_site_in_the_perfect_film": "InGaZn", "atoms_within_4_Å_of_the_defect_or_described_below,_by_their_numbers_in_this_cell,_xyz_in_Å": "the vacant site: 0.00 0.00 0.00; Zn 69: -0.05 -0.12 -1.51; Ga 46: 0.96 -1.17 0.56; In 7: -1.78 1.54 0.75; O 107: -2.56 -0.19 -0.20; O 127: 1.53 1.41 -1.69; O 142: 1.21 -0.89 2.48; O 150: 2.66 -1.12 -0.56; Ga 44: 2.89 0.77 -0.60; Ga 14: -2.39 -1.97 0.28; O 145: -0.36 3.04 0.60; O 134: -1.49 0.57 -2.68; O 132: -0.93 1.36 2.67; O 113: 0.94 -3.00 0.54; Zn 66: -0.66 -0.73 3.08; O 146: -1.70 -1.95 1.95; O 137: 2.88 1.17 1.18; O 162: 0.91 -0.99 -3.05; Zn 57: 0.69 3.14 -1.05; Ga 38: -3.15 0.64 -1.77; O 165: -2.70 2.36 -1.25; Zn 50: 1.89 0.92 3.30; Zn 56: 2.43 -2.03 -2.30; O 136: -1.72 -3.43 -0.76", "O": "atom 107", "is": "the most changed O within 4 Å", "neighbours_(and_how_many_O_each_metal_has)": "Ga at 1.85 Å (4 O), Ga at 1.88 Å (4 O), In at 2.12 Å (5 O)", "from_the_defect_Å": 2.57, "in_the_perfect_film": "Ga at 1.84 Å (4 O), Ga at 1.88 Å (5 O), In at 2.15 Å (6 O)", "moved_from_there_Å": 0.17, "initial-state_shift_in_r²SCAN_eV": 0.65, "of_which_the_change_from_the_perfect_film_eV": 0.38, "absorption_in_the_perfect_film": {"cross-section_in_Mb_at_every_0.5_eV_from_528_eV": {"r²SCAN, whole hole": "0.00 0.00 0.00 0.00 0.00 0.00 0.01 0.04 0.12 0.30 0.58 0.92 1.03 0.82 0.69 0.64 0.65 0.74 0.87 0.98 1.02 0.98 0.83 0.68 0.62 0.57 0.52 0.49 0.46 0.42 0.41 0.40 0.35 0.32 0.31 0.29 0.27 0.31 0.37 0.37 0.36", "r²SCAN, half a hole": "0.00 0.00 0.00 0.00 0.00 0.00 0.02 0.07 0.16 0.28 0.45 0.77 1.04 0.98 0.73 0.60 0.63 0.69 0.77 0.95 1.21 1.30 1.09 0.91 0.86 0.80 0.71 0.65 0.60 0.59 0.58 0.50 0.43 0.41 0.37 0.31 0.33 0.39 0.42 0.40 0.39", "LAK, whole hole": "0.00 0.00 0.00 0.00 0.00 0.00 0.01 0.04 0.13 0.33 0.61 0.91 0.95 0.75 0.68 0.67 0.66 0.70 0.81 0.94 1.00 0.95 0.79 0.63 0.58 0.55 0.50 0.47 0.46 0.42 0.41 0.40 0.35 0.31 0.30 0.28 0.27 0.31 0.36 0.36 0.35"}, "peaks_in_eV_(and_Mb)": {"r²SCAN, whole hole": "533.8 (1.05), 538.0 (1.02)", "r²SCAN, half a hole": "534.1 (1.05), 538.4 (1.31)", "LAK, whole hole": "533.8 (0.99), 538.0 (1.00)"}, "edge_eV": {"r²SCAN, whole hole": 532.38, "r²SCAN, half a hole": 532.38, "LAK, whole hole": 532.32}, "mean_energy_eV": {"r²SCAN, whole hole": 538.77, "r²SCAN, half a hole": 539.13, "LAK, whole hole": 538.76}}, "absorption_with_the_defect": {"cross-section_in_Mb_at_every_0.5_eV_from_528_eV": {"r²SCAN, whole hole": "0.00 0.00 0.00 0.00 0.00 0.00 0.01 0.07 0.26 0.52 0.70 0.79 0.78 0.77 0.80 0.77 0.69 0.73 0.85 0.93 0.91 0.84 0.73 0.64 0.60 0.52 0.44 0.42 0.45 0.44 0.42 0.40 0.38 0.34 0.31 0.29 0.28 0.32 0.38 0.39 0.36", "r²SCAN, half a hole": "0.00 0.00 0.00 0.00 0.00 0.00 0.03 0.13 0.34 0.53 0.63 0.73 0.74 0.79 0.85 0.79 0.77 0.82 0.87 0.95 1.05 1.07 0.95 0.86 0.81 0.70 0.58 0.56 0.57 0.58 0.56 0.51 0.46 0.41 0.36 0.32 0.32 0.40 0.43 0.41 0.40", "LAK, whole hole": "0.00 0.00 0.00 0.00 0.00 0.00 0.01 0.08 0.28 0.55 0.71 0.76 0.72 0.74 0.80 0.78 0.68 0.70 0.80 0.89 0.87 0.80 0.69 0.60 0.57 0.51 0.44 0.41 0.43 0.43 0.42 0.40 0.37 0.34 0.30 0.28 0.28 0.32 0.38 0.39 0.36"}, "peaks_in_eV_(and_Mb)": {"r²SCAN, whole hole": "533.6 (0.79), 535.1 (0.80), 537.6 (0.94), 542.2 (0.45), 547.3 (0.40)", "r²SCAN, half a hole": "535.0 (0.85), 538.3 (1.09), 546.9 (0.43)", "LAK, whole hole": "533.4 (0.76), 535.2 (0.81), 537.7 (0.89), 547.3 (0.40)"}, "edge_eV": {"r²SCAN, whole hole": 531.99, "r²SCAN, half a hole": 531.81, "LAK, whole hole": 531.95}, "mean_energy_eV": {"r²SCAN, whole hole": 538.68, "r²SCAN, half a hole": 538.94, "LAK, whole hole": 538.67}}, "change_from_the_perfect_film_eV": {"edge": {"r²SCAN, whole hole": -0.39, "r²SCAN, half a hole": -0.57, "LAK, whole hole": -0.38}, "mean energy": {"r²SCAN, whole hole": -0.08, "r²SCAN, half a hole": -0.19, "LAK, whole hole": -0.09}}, "run_times": ["r²SCAN ground state, with core levels and field gradients, in VASP, 2 runs (167 to 168 atoms): 550 to 757 s each on 16 vCPUs (AMD EPYC, Intel Xeon).", "r²SCAN single point with a core hole, and its absorption at that density, in VASP, 2 runs (167 to 168 atoms): 1,988 to 2,490 s each on 16 vCPUs (AMD EPYC, Intel Xeon).", "r²SCAN single point with half a core hole, and its absorption at that density, in VASP, 2 runs (167 to 168 atoms): 1,316 to 1,843 s each on 16 vCPUs (AMD EPYC, Intel Xeon).", "LAK single point with a core hole, and its absorption at that density, in VASP, 2 runs (167 to 168 atoms): 2,016 to 2,033 s each on 16 vCPUs (Intel Xeon).", "LAK ground state, with core levels and field gradients, in VASP, 2 runs (167 to 168 atoms): 763 to 956 s each on 16 vCPUs (AMD EPYC, Intel Xeon)."]}